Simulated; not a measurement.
{"formula": "Rb3K5Cl8", "space_group": "R-3m", "property": "electric field gradients and quadrupole couplings", "method": {"name": "r²SCAN+rVV10", "program": "dft", "known_error": "In our tests on 74 crystals, 83 quadrupole couplings of various elements lay typically 10% from the measured ones, and within 25% four times in five, though small ones can be far off."}, "notes": ["The gradients are for atoms at rest. Vzz is the tensor's principal value of largest size. A coupling is the size of eQVzz/h, for the isotope's tabulated quadrupole moment Q (Stone, IAEA, INDC(NDS)-0833, 2021). A site's number counts its element's sites in the structure's order.", "The remaining notes are on the crystal's structure and ground state.", "The gap of a halide in r²SCAN+rVV10 is typically 25 to 35% too narrow, by our tests."], "caution": "Some of these results are doubtful; see the notes after them.", "structure": {"cell": {"a": 8.981, "c": 22.029}, "sites": [["Rb", "9d", 0.5, 0, 0.5], ["K", "3a", 0, 0, 0], ["K", "3b", 0, 0, 0.5], ["K", "9e", 0.5, 0, 0], ["Cl", "6c", 0, 0, 0.2547], ["Cl", "18h", 0.1637, 0.8363, 0.5864]], "relaxed_in": "r²SCAN+rVV10", "starting_structure": "a calculated one from the Alexandria database"}, "values": {"sites": {"Rb": {"Vzz_1e21_V_per_m2": 0.85, "asymmetry": 0.98, "isotope": "87Rb", "quadrupole_coupling_size_MHz": 2.74, "highest_NQR_line_MHz": 1.57}, "K1": {"Vzz_1e21_V_per_m2": 0.41, "asymmetry": 0.0, "isotope": "39K", "quadrupole_coupling_size_MHz": 0.593, "highest_NQR_line_MHz": 0.296}, "K2": {"Vzz_1e21_V_per_m2": -0.43, "asymmetry": 0.0, "isotope": "39K", "quadrupole_coupling_size_MHz": 0.623, "highest_NQR_line_MHz": 0.311}, "K3": {"Vzz_1e21_V_per_m2": -0.32, "asymmetry": 0.92, "isotope": "39K", "quadrupole_coupling_size_MHz": 0.465, "highest_NQR_line_MHz": 0.263}, "Cl1": {"Vzz_1e21_V_per_m2": -0.063, "asymmetry": 0.0, "Vzz_axis": "along c", "isotope": "35Cl", "quadrupole_coupling_size_MHz": 0.124, "highest_NQR_line_MHz": 0.062}, "Cl2": {"Vzz_1e21_V_per_m2": 0.67, "asymmetry": 0.09, "Vzz_axis": "towards a neighbouring K", "isotope": "35Cl", "quadrupole_coupling_size_MHz": 1.33, "highest_NQR_line_MHz": 0.667}}}, "ground_state": {"method": "r²SCAN+rVV10", "program": "dft", "energy_above_hull_meV_per_atom": 6, "magnetic_order": "none"}, "notes_on_the_results": {"notes": ["By Löwdin's projections, Cl1's p orbital along the axis of Vzz holds 1.94 electrons, and the two across it 1.94 each on average; Cl2's p orbital along the axis of Vzz holds 1.94 electrons, and the two across it 1.94 each on average. These counts move charge from anions to cations, so they compare only between sites with like neighbours, and to about 0.03 electron. In our tests an imbalance of under 0.2 electron followed the gradient poorly.", "Where the asymmetry is near 1, Vzz's sign and axis say little."]}, "run_times": {"this_property": ["r²SCAN+rVV10 single point with electric field gradients (16 atoms, 108 k-points): 8 s on 16 vCPUs (Intel Xeon).", "r²SCAN+rVV10 single point (16 atoms, 108 k-points): 13 s on 16 vCPUs (Intel Xeon).", "Together these used 5.6 vCPU-minutes."]}}